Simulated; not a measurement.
{"formula": "La3CuGeSe7", "space_group": "P6_3", "property": "point defect", "of": {"defect": "Cu on La's site"}, "method": {"name": "r²SCAN+rVV10 supercell at one k-point, searched from several starting structures in PBEsol, corrected for its size, and set against HSE06's band edges", "program": "VASP 6.6.1, with our DFT code for the band edges and the permittivity, and pydefect 0.10.1 for the correction"}, "notes": ["Charges from +2 to −4 were calculated, in a supercell of 48 atoms whose images lie 10.7 Å apart. There, at one mean-value k-point, away from Γ, VASP relaxed 24 defect structures with PBEsol, and then, with r²SCAN+rVV10, the best at each charge that the defect held. A relaxation stops, often at its first step in the second functional, once it is predicted to gain under 4 meV more in the first or 8 meV in the second, and that gain is counted. One that runs out of steps may have up to 50 meV left. The size correction (after Kumagai and Oba) uses a static permittivity of 15.0 to 16.9 by axis.", "Where Cu has a partly filled d or f shell, its levels are less sure, since r²SCAN misplaces such a shell. Much of the conduction-band bottom lies on La, whose 4f levels r²SCAN+rVV10 misplaces, so the defect's levels are less sure than usual.", "The remaining notes are on the crystal's structure and ground state.", "r²SCAN+rVV10 puts Cu's and Ag's filled d levels too high, so such a compound's gap is typically 0.6 to 1.1 eV too narrow, and can close."], "caution": "Some of these results are doubtful; see the notes after them.", "structure": {"cell": {"a": 10.718, "c": 6.154}, "sites": [["La", "6c", 0.1306, 0.3562, 0], ["Cu", "2a", 0, 0, 0.0274], ["Ge", "2b", "1/3", "2/3", 0.4147], ["Se", "2b", "1/3", "2/3", 0.7924], ["Se", "6c", 0.0926, 0.2524, 0.5165], ["Se", "6c", 0.1006, 0.5797, 0.2644]], "relaxed_in": "r²SCAN+rVV10", "starting_structure": "a measured one from the Crystallography Open Database"}, "values": {"host_band_gap_eV": 2.15, "stable_charges": null, "transition_levels": [{"charges": "0/-1", "above_valence_band_eV": null, "below_conduction_band_eV": null}, {"charges": "-1/-2", "above_valence_band_eV": 0.82, "below_conduction_band_eV": 1.33}], "formation_energy_with_fermi_level_at_valence_band_top_eV": {"+1": 2.22, "0": null, "-1": 2.53, "-2": 3.35}, "formation_energy_with_fermi_level_in_mid_gap_eV": 1.21, "growth_for_these_energies": {"favours_the_defect": "most", "chemical_potentials_from_elements_at_0_K_eV": {"Cu": -0.48, "La": -6.07}, "in_equilibrium_with": ["solid Cu₃GeSe₄ from OQMD", "solid GeSe₂ from the Materials Project", "solid LaSe₂ from the Materials Project"]}, "opposite_growth": {"chemical_potentials_from_elements_at_0_K_eV": {"Cu": -0.58, "La": -5.0}, "in_equilibrium_with": ["elemental Ge", "solid La₂Se₃ (structure by analogy)", "solid La₆Ge₃Se₁₄ (structure by analogy)"], "adds_to_formation_energy_eV": 1.17}, "unpaired_electrons": {"0": 0, "-1": 1, "-2": 0}}, "ground_state": {"method": "r²SCAN+rVV10", "program": "our DFT code", "energy_above_hull_meV_per_atom": 0, "magnetic_order": "none"}, "notes_on_the_results": {"notes": ["Aligned by the mean electrostatic potential, HSE06's valence-band top lies 0.34 eV below r²SCAN+rVV10's, and its conduction-band bottom 0.27 eV above r²SCAN+rVV10's, whose gap is 1.54 eV with the supercell's settings. Unless it is said below, a deep level stays put while those edges move, so its depth changes by that edge's shift.", "It isn't known whether the defect can turn positive.", "At a charge of −2, it has 3 Se at 2.31 to 2.41 Å and 1 Cu at 2.41 Å, where La had 8 Se at 2.98 to 3.32 Å and 1 Cu at 3.35 Å (of which 5 Se are now 3.66 to 5.00 Å away), and lies 1.8 Å off the site. At a charge of −1, with one unpaired electron and 38% of the atoms' spin on one Cu, it has 4 Se at 2.49 to 2.68 Å, where La had 8 Se at 2.98 to 3.32 Å and 1 Cu at 3.35 Å (of which 1 Cu is now 3.80 Å away and 4 Se are now 3.88 to 4.33 Å away), and lies 1.4 Å off the site. At a charge of 0, it has 4 Se at 2.45 to 2.62 Å, where La had 8 Se at 2.98 to 3.32 Å and 1 Cu at 3.35 Å (of which 1 Cu is now 3.77 Å away and 4 Se are now 3.85 to 4.34 Å away), and lies 1.4 Å off the site.", "At a charge of +2 it or the atoms near it can rearrange, but the best such structure that was found didn't come out stable: it has 5 Se at 2.30 to 3.13 Å and 1 Cu at 3.34 Å, where La had 8 Se at 2.98 to 3.32 Å and 1 Cu at 3.35 Å (of which 3 Se are now 3.61 to 4.37 Å away), and lies 1.2 Å off the site, and one Se atom has moved 1.6 Å towards the defect's site, and two Se have formed a bond of 2.46 Å.", "The following capture's numbers are only for information, and aren't settled, since its level may in truth be shallow. At a charge of −1 the defect can capture an electron from the conduction-band bottom, which frees 1.33 eV. The atoms then rearrange, by 23.0 amu^½ Å in mass-weighted distance, and give 0.54 eV to phonons, so the emission peaks at 0.79 eV. Of that relaxation, 0.09 eV is the correction for the cell's size, mostly for the ions' polarisation beyond it. The motion and its forces are only those within the cell. An atom moves by 1.5 Å or more, so that distance is too long if a like site lies nearer. By the forces that set off that motion, the phonons' mean energy is 10 meV, and so the Huang–Rhys factor is 56. That makes the band 0.17 eV wide at half its height in the cold, and 0.39 eV at 300 K. The two states' parabolas cross 0.29 eV up, which is the classical barrier to capture without light. Any error in HSE06's gap passes into these energies.", "This method gives each carrier all of its band edge's move from r²SCAN to HSE06, or none of it, though a carrier may really take a part. Carriers that several atoms near the defect share are given none, which may leave the calculated state too low at a charge of +2, +1, 0 and −1. Carriers in a wide orbital are given all of it, which raises the calculated state by 0.5 eV at a charge of −4, and may be too much. So the energy at a charge of +2, 0 or −4 turns on that, and isn't settled. That leaves the list of stable charges and the level (0/−1) unsettled.", "With the Fermi level near enough to the conduction-band bottom its energy may be below zero, and if so it would form until it had pushed the Fermi level back.", "The depth of the level (−1/−2) is nearly all the valence-band top's move to HSE06's and the size correction, so it may in truth be shallow. Each charge's spin was chosen at a k-point that splits degenerate levels, and in PBEsol unless another came close there, so a higher one may be the true one. Only the nearest neighbours are listed, so longer bonds may be left out.", "At one or more charges, the potentials at the distant atoms, on which the correction for the supercell's size is aligned, disagree among themselves. So that correction is unusually uncertain there, and the values that it's likeliest to spoil aren't given.", "With two or more holes, this defect may have a lower structure than the search found, since the atoms around it can then bond or move in more ways than were tried. So the values that this is likeliest to change aren't given, and the others are for the structures that were found."], "on_the_method": {"known_error": "This sort of defect wasn't checked systematically, but donors' levels deeper than 0.1 eV were 0.4 eV from measured ones on average, and anion vacancies' 0.6 eV; formation energies were 0.5 eV off for Schottky and Frenkel pairs, nearly all in halides, and a like calculation of neutral oxygen vacancies was 0.8 eV off."}}, "run_times": {"this_property": ["Our DFT code, r²SCAN single point (24 atoms, 36 k-points): 44 s on 4 vCPUs (AMD EPYC).", "Our DFT code, r²SCAN single point (24 atoms, 96 k-points): 24 s on 16 vCPUs (AMD EPYC).", "Our DFT code, r²SCAN single point with band energies, 2 runs (24 atoms, 36 k-points): 26 s (bands at 18 k-points) and 40 s (bands at 38 k-points) on 16 vCPUs (AMD EPYC).", "Our DFT code, HSE06 single point with band energies (24 atoms, 36 k-points, bands at 4 k-points): 9.7 min on 32 vCPUs (AMD EPYC).", "Our DFT code, r²SCAN single point with band energies (24 atoms, 45 k-points, bands at 4 k-points): 46 s on 4 vCPUs (AMD EPYC).", "Our DFT code, r²SCAN DFPT Γ-point phonons, permittivity and Born charges with their ground state (24 atoms, 45 k-points, further k-points of its own for the field's response): 3.2 min on 16 vCPUs (AMD EPYC).", "pydefect, finite-size charge corrections, 32 runs: 2 to 4 s each on 4 vCPUs (AMD EPYC), summing to 71 s.", "Its runs, timed or not, include those on the perfect crystal, and any on an element, but not those behind its hull of competing phases."]}}